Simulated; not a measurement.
{"material": "amorphous Si₄₆Li₂₃Ti₁₉Al₁₂ oxide", "family": "silicate glasses and oxynitrides", "design": {"base": "Si", "second": "Ti", "second_percent": 19, "third": "Li", "third_percent": 23, "fourth": "Al", "fourth_percent": 12, "nitrogen": 0}, "nominal_atomic_percent": {"Al": 4.62, "Li": 8.86, "O": 61.46, "Si": 17.73, "Ti": 7.32}, "method": "One cell of this glass, which learned potentials quenched from the melt and DFT then relaxed. One cell's values scatter about the glass's. Springs kept the hot anions from pairing. So fast a quench leaves more disorder than a real glass has, and the composition may really crystallise or unmix. VASP then calculated the cells in r²SCAN+rVV10 at one k-point, without spin. A cell counts as relaxed if no force is over 0.15 eV/Å. A learned potential proposes how the ions follow a strain or a field, and directions in which it slides are pinned. That can leave one cell's modulus a fifth too high. The moduli are Voigt's averages, an upper bound. Neighbours are counted within 1.32 times the cation's usual distance to its three nearest anions, and their means are over the cations. The mean bond length averages each kind of bond's median. The formation energy is from the elements' crystals and molecules, whose runs had their own cutoff and k-meshes, with no correction. The electrons' responses are plain r²SCAN's. The spectrum is of independent electrons on a finer mesh, with the empty bands raised by HSE06's shift. Tauc's line is fitted where α is 30,000 to 200,000 per cm, and no gap is given where it ends well below the cells' lowest transitions. The index is at 633 nm, from ε∞ in a finite field, with that spectrum's dispersion.", "check_against_measurements": {"summary": "Against measurements on dense films and bulk glasses of oxides and oxynitrides, this method's mean error, and its root-mean-square error in a change, were: density 1% low and 5% (45 cases); Young's modulus 18% low and 21% (29 cases); index 1% high and 3% (34 cases); dielectric constant κ 3% low and 37% (76 cases); Tauc gap 13% low and 23% (31 cases, and 1 with no value). Over amorphous materials of all sorts, they were 1% high and 2% for 50 bond lengths, and 1% high and 13% for 53 coordination numbers. No formation energy or thermal conductivity was compared.", "properties": {"density": {"bar": "met", "least_change_taken_as_resolved": "12%"}, "Young's modulus": {"bar": "missed, with an error in a change of 21% (23% among films), against a bar of 11% and 64% for predicting no change", "least_change_taken_as_resolved": "26%"}, "refractive index": {"bar": "missed, with an error in a change of 4.1% among films, against a bar of 3.5% and 19% for predicting no change", "least_change_taken_as_resolved": "7%"}, "dielectric constant κ": {"bar": "missed, with an error in a change of 37% (45% among films), against a bar of 15% and 90% for predicting no change", "least_change_taken_as_resolved": "57%"}, "Tauc gap": {"bar": "missed, with an error in a change of 23%, against a bar of 9% and 39% for predicting no change", "least_change_taken_as_resolved": "26%"}, "mean bond length": {"bar": "missed, with an error in a change of 2.7% among films, against a bar of 2% and 22% for predicting no change", "least_change_taken_as_resolved": "4%"}, "mean coordination number": {"bar": "missed, with an error in a change of 13% (15% among films), against a bar of 10% and 69% for predicting no change", "least_change_taken_as_resolved": "17%"}}}, "atoms_in_the_cell": {"Al": 5, "Li": 9, "O": 62, "Si": 18, "Ti": 7}, "density_g_per_cm3": 2.571, "youngs_modulus_gpa": 73.901, "mean_coordination": 4.154, "mean_bond_length_angstrom": 1.777, "formation_energy_ev_per_atom": -2.993, "bulk_modulus_gpa": 46.353, "shear_modulus_gpa": 29.937, "failures": [], "structure_from_the_learned_potential": {"cubic_cell_side_angstrom": 10.943, "positions_angstrom": {"Al": [[8.115, 4.283, 0.512], [8.175, 3.927, 5.589], [5.984, 10.62, 6.249], [4.668, 7.187, 2.869], [2.318, 7.7, 8.329]], "Li": [[1.068, 8.093, 10.513], [4.152, 0.909, 3.62], [6.758, 5.273, 2.933], [1.354, 1.856, 2.029], [9.588, 3.268, 9.079], [3.902, 8.126, 6.162], [8.865, 0.893, 5.362], [4.808, 3.466, 9.667], [8.109, 5.41, 7.765]], "O": [[3.323, 5.427, 0.106], [3.301, 2.187, 9.8], [7.062, 9.5, 9.37], [9.351, 5.169, 9.09], [3.7, 7.627, 1.536], [0.154, 10.047, 7.111], [7.049, 6.963, 8.486], [1.371, 4.865, 9.318], [5.825, 1.476, 2.775], [9.501, 2.842, 5.303], [10.691, 8.894, 0.422], [4.88, 5.406, 3.19], [3.28, 6.566, 7.416], [5.17, 5.124, 8.572], [4.743, 10.655, 9.743], [9.489, 0.203, 10.538], [9.278, 9.822, 5.204], [2.192, 0.068, 5.719], [2.849, 7.833, 9.991], [8.314, 1.69, 8.724], [0.066, 0.944, 4.51], [7.484, 3.561, 7.148], [6.256, 9.009, 6.898], [2.403, 0.796, 3.198], [10.504, 7.642, 5.984], [5.889, 9.509, 0.823], [0.102, 5.629, 4.439], [5.307, 7.043, 10.44], [8.129, 8.089, 0.751], [6.965, 0.771, 10.82], [7.182, 0.954, 6.543], [8.828, 5.54, 5.894], [2.601, 4.83, 4.511], [0.59, 7.628, 8.602], [3.139, 3.881, 7.533], [6.332, 7.616, 2.664], [4.806, 5.112, 5.913], [8.977, 5.58, 1.319], [2.174, 0.448, 8.377], [3.923, 7.229, 4.496], [6.902, 4.917, 10.359], [4.532, 0.297, 6.949], [0.488, 2.552, 8.731], [1.469, 5.329, 2.162], [7.187, 3.575, 1.842], [10.207, 10.794, 2.122], [1.349, 3.084, 0.443], [8.802, 8.743, 7.614], [5.674, 2.131, 8.507], [8.877, 2.79, 10.89], [1.06, 2.869, 6.069], [0.897, 9.549, 3.935], [0.23, 6.334, 0.061], [6.998, 3.698, 4.322], [7.981, 1.345, 3.633], [9.825, 7.89, 2.88], [0.641, 3.274, 3.531], [1.04, 0.363, 0.197], [5.844, 10.562, 4.502], [0.256, 5.311, 7.068], [2.631, 9.043, 7.292], [7.588, 9.95, 2.634]], "Si": [[4.082, 5.18, 7.37], [9.942, 9.068, 6.515], [10.374, 6.045, 5.836], [7.016, 2.638, 3.105], [10.61, 10.487, 0.569], [7.087, 2.092, 7.71], [6.165, 10.342, 10.413], [1.761, 10.389, 7.148], [6.997, 8.705, 1.7], [3.78, 7.011, 0.07], [6.797, 0.218, 3.366], [4.037, 5.579, 4.559], [1.487, 0.096, 4.271], [1.23, 4.809, 3.638], [0.061, 2.519, 4.867], [7.262, 8.563, 8.074], [6.155, 6.039, 9.523], [8.4, 1.356, 10.323]], "Ti": [[4.136, 0.922, 8.56], [1.59, 4.895, 0.361], [1.57, 1.749, 10.008], [1.317, 3.786, 7.616], [9.707, 7.225, 1.179], [10.091, 9.562, 3.48], [10.893, 5.999, 9.117]]}}, "structure_relaxed_by_dft": {"cubic_cell_side_angstrom": 10.944, "positions_angstrom": {"Al": [[8.132, 4.28, 0.51], [8.164, 3.933, 5.59], [5.966, 10.619, 6.241], [4.671, 7.177, 2.873], [2.324, 7.695, 8.327]], "Li": [[1.086, 8.111, 10.522], [4.155, 0.852, 3.525], [6.767, 5.293, 2.917], [1.297, 1.863, 2.018], [9.595, 3.271, 9.063], [3.918, 8.123, 6.176], [8.88, 0.884, 5.38], [4.817, 3.463, 9.713], [8.097, 5.404, 7.755]], "O": [[3.333, 5.432, 0.106], [3.298, 2.199, 9.809], [7.051, 9.512, 9.367], [9.352, 5.179, 9.094], [3.702, 7.639, 1.545], [0.149, 10.053, 7.111], [7.051, 6.971, 8.493], [1.383, 4.884, 9.315], [5.844, 1.467, 2.76], [9.49, 2.854, 5.293], [10.695, 8.897, 0.437], [4.875, 5.393, 3.182], [3.283, 6.555, 7.422], [5.179, 5.126, 8.581], [4.729, 10.672, 9.749], [9.49, 0.199, 10.538], [9.274, 9.827, 5.2], [2.188, 0.073, 5.718], [2.862, 7.832, 9.986], [8.311, 1.679, 8.718], [0.061, 0.948, 4.526], [7.48, 3.56, 7.15], [6.24, 9.007, 6.895], [2.377, 0.793, 3.177], [10.499, 7.646, 5.986], [5.895, 9.508, 0.823], [0.1, 5.63, 4.442], [5.321, 7.048, 10.455], [8.142, 8.084, 0.743], [6.964, 0.775, 10.826], [7.163, 0.948, 6.542], [8.827, 5.54, 5.901], [2.599, 4.827, 4.521], [0.596, 7.64, 8.614], [3.15, 3.866, 7.535], [6.34, 7.597, 2.653], [4.819, 5.1, 5.916], [8.998, 5.577, 1.315], [2.159, 0.455, 8.377], [3.935, 7.222, 4.503], [6.914, 4.921, 10.371], [4.518, 0.3, 6.949], [0.489, 2.569, 8.737], [1.469, 5.341, 2.164], [7.219, 3.573, 1.842], [10.207, 10.807, 2.133], [1.321, 3.097, 0.431], [8.794, 8.755, 7.615], [5.669, 2.133, 8.517], [8.886, 2.79, 10.881], [1.043, 2.883, 6.076], [0.888, 9.544, 3.946], [0.253, 6.337, 0.064], [6.99, 3.693, 4.323], [7.999, 1.339, 3.631], [9.828, 7.875, 2.887], [0.634, 3.277, 3.528], [1.041, 0.368, 0.205], [5.847, 10.553, 4.492], [0.263, 5.323, 7.074], [2.628, 9.042, 7.294], [7.603, 9.936, 2.631]], "Si": [[4.093, 5.17, 7.373], [9.936, 9.074, 6.516], [10.374, 6.048, 5.84], [7.029, 2.634, 3.103], [10.608, 10.495, 0.579], [7.08, 2.089, 7.71], [6.155, 10.352, 10.415], [1.759, 10.391, 7.148], [7.004, 8.695, 1.694], [3.789, 7.021, 0.078], [6.814, 0.208, 3.364], [4.042, 5.567, 4.563], [1.477, 0.097, 4.271], [1.231, 4.811, 3.64], [0.051, 2.528, 4.867], [7.254, 8.57, 8.073], [6.164, 6.042, 9.533], [8.401, 1.353, 10.318]], "Ti": [[4.126, 0.933, 8.559], [1.597, 4.901, 0.365], [1.57, 1.757, 10.013], [1.322, 3.794, 7.621], [9.721, 7.227, 1.182], [10.091, 9.552, 3.48], [10.897, 6.011, 9.126]]}}, "run_times": ["melt and quench on the learned potential PET-MAD-S 1.6 (with VASP's single points, to correct its pressure), 6 runs (97 to 104 atoms): 2,855 to 8,077 s each on 4 vCPUs (AMD EPYC, Intel Xeon).", "r²SCAN+rVV10 relaxation in VASP, 6 runs (97 to 104 atoms): 286 to 642 s each on 16 vCPUs (AMD EPYC).", "r²SCAN response to a field in VASP, 4 runs (101 to 104 atoms): 963 to 3,103 s each on 16 vCPUs (AMD EPYC, Intel Xeon).", "r²SCAN response to a field in VASP (again, by damped steps, as the Born charges had missed their sum rule), 2 runs (101 to 103 atoms): 1,546 to 1,547 s each on 16 vCPUs (AMD EPYC).", "r²SCAN+rVV10 force constants in VASP, 4 runs (101 to 104 atoms): 626 to 707 s each on 16 vCPUs (AMD EPYC).", "r²SCAN+rVV10 elastic constants in VASP, 6 runs (97 to 104 atoms): 686 to 1,657 s each on 16 vCPUs (AMD EPYC, Intel Xeon).", "HSE06 levels in VASP, 4 runs (101 to 104 atoms): 149 to 218 s each on 16 vCPUs (AMD EPYC).", "r²SCAN optical spectrum in VASP, 4 runs (101 to 104 atoms): 463 to 529 s each on 16 vCPUs (AMD EPYC, Intel Xeon)."]}